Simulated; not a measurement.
{"formula": "Sc4TiNi5", "space_group": "P4/mmm", "property": "relaxed structure and formation energy", "method": {"name": "r²SCAN", "program": "dft", "known_error": "On alloys and other crystals with few anions or none in our tests, it missed measured formation enthalpies by 0.05 eV per atom and volumes by 1.5% on average. Its competing phases and elements may have used any of our builds. Put on one zero, their energies agreed within 0.13 meV per atom in nine of ten, but about one magnetic run in fifty ended in another state."}, "notes": ["A learned potential took the relaxation's first steps, and DFT finished it. No distortion of lower symmetry was looked for, except any that an order of spins or orbitals brings, so the crystal may be unstable against one.", "The hull is built from a list of measured and predicted phases of these elements, in the same method. Most of those were relaxed by a learned potential and then loosely by DFT, which in a few left the potential's cell as it was.", "In our tests the cohesive energies of 22 transition metals missed by 0.4 eV per atom on average, and a compound carries its elements' errors in proportion.", "The states at the Fermi level are averaged over about 0.1 eV.", "A label such as Sc1 counts that element's sites, in the structure's order.", "The formation energy is relative to hcp Sc (ferromagnetic in r²SCAN, unlike the real metal; the moments lower that metal by about 40 meV per Sc atom), ω-Ti (lower in r²SCAN than its usual form) and ferromagnetic fcc Ni.", "Our list of phases has no other structure of this formula, so none was compared."], "values": {"formation_energy_eV_per_atom": -0.44, "energy_above_hull_meV_per_atom": 21, "cohesive_energy_eV_per_atom": 4.85, "band_gap_eV": 0.0, "states_at_fermi_level_per_eV_per_atom": 0.78, "unenhanced_sommerfeld_coefficient_mJ_per_K2_per_mol_of_atoms": 1.83, "density_g_per_cm3": 5.71, "volume_Å3_per_atom": 15.15, "magnetic_order": "none", "dimensions_of_bonding": 3, "is_polar": false, "nearest_neighbours_Å": {"Ti–Ni": 2.57, "Sc–Ni": 2.7}, "neighbours": {"Sc1": "8 Ni (4 at 2.70 and 4 at 2.82 Å), 1 Ti at 3.08 Å and 5 Sc (4 at 3.11 and 1 at 3.17 Å)", "Sc2": "8 Ni (4 at 2.71 and 4 at 2.72 Å) and 6 Sc (4 at 3.11, 1 at 3.17 and 1 at 3.18 Å)", "Ti": "8 Ni at 2.57 Å, 2 Sc at 3.08 Å and 4 Ti at 3.11 Å", "Ni1": "8 Sc at 2.71 Å and 6 Ni (4 at 3.11 and 2 at 3.19 Å)", "Ni2": "4 Ti at 2.57 Å, 5 Ni (1 at 2.65 and 4 at 3.11 Å) and 4 Sc at 2.82 Å", "Ni3": "8 Sc (4 at 2.70 and 4 at 2.72 Å) and 5 Ni (4 at 3.11 and 1 at 3.19 Å)"}, "lowest_mixture_of_other_formulas": [{"formula": "Sc2TiNi3", "space_group": "Immm", "share_of_atoms": 0.6, "formation_energy_eV_per_atom": -0.458, "structure_is_by_analogy": true}, {"formula": "ScNi", "space_group": "Pm-3m", "share_of_atoms": 0.4, "formation_energy_eV_per_atom": -0.466, "structure_is_from": "the Materials Project"}], "energy_above_that_mixture_meV_per_atom": 21}, "structure": {"cell": {"a": 3.108, "c": 15.692}, "sites": [["Sc", "2g", 0, 0, 0.1965], ["Sc", "2g", 0, 0, 0.3986], ["Ti", "1a", 0, 0, 0], ["Ni", "1d", 0.5, 0.5, 0.5], ["Ni", "2h", 0.5, 0.5, 0.0843], ["Ni", "2h", 0.5, 0.5, 0.2967]], "relaxed_in": "r²SCAN", "before_relaxation": {"source": "a calculated one from the Alexandria database", "space_group": "P4/mmm", "cell": {"a": 3.115, "c": 15.955}, "sites": [["Sc", "2g", 0, 0, 0.1947], ["Sc", "2g", 0, 0, 0.3982], ["Ti", "1a", 0, 0, 0], ["Ni", "1d", 0.5, 0.5, 0.5], ["Ni", "2h", 0.5, 0.5, 0.0841], ["Ni", "2h", 0.5, 0.5, 0.2964]]}}, "notes_on_the_results": {"notes": ["The relaxed crystal is itself among the listed phases, one from Alexandria.", "No lower state came from starting with parallel or opposed spins."]}, "run_times": {"relaxation_and_ground_state": ["The learned potential PET-OMat, first guess at the structure, which DFT may not use (10 atoms): 8 s on 4 vCPUs (Intel Xeon).", "r²SCAN single point, 18 runs: from 7 s (10 atoms, 256 k-points, light settings) to 58 s (10 atoms, 256 k-points, spin-polarised, light settings) on 4 vCPUs, summing to 7.4 min.", "r²SCAN single point, 2 runs (spin-polarised, light settings): 8 s (10 atoms, 256 k-points) and 10 s (20 atoms, 128 k-points) on 16 vCPUs (AMD EPYC).", "r²SCAN relaxation (10 atoms, 288 k-points, 5 steps): 27 s on 4 vCPUs (Intel Xeon 6975P-C).", "r²SCAN single point with band energies (10 atoms, 324 k-points, bands at 162 k-points): 38 s on 4 vCPUs (Intel Xeon 6975P-C).", "Together these used 39 vCPU-minutes."]}}